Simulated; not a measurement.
{"formula": "ZrO2", "space_group": "P4/nbm", "property": "refractive index and optical absorption", "method": {"name": "r²SCAN by independent particles, moved to HSE06's gap, without excitons, local fields, phonons or spin–orbit coupling", "program": "dft", "known_error": "In our tests on 54 crystals with direct gaps over 1.2 eV, it missed the refractive index measured below the gap by 3% on average, while Abbe numbers were about a quarter too high, and absorption near the edge was often only half the measured."}, "notes": ["The remaining notes are on the crystal's structure and ground state.", "A real form can lie above another if it is made at high pressure or temperature. DFT can also misrank two forms, as r²SCAN puts rutile above anatase, and hcp Co above bcc.", "The gap in r²SCAN is typically 20 to 30% too narrow, by our tests."], "values": {"refractive_index_at_long_wavelengths": 2.17, "electronic_permittivity": 4.71, "refractive_index_at_589_nm": 2.21, "refractive_index_at_589_nm_by_polarisation": {"across c": 2.2, "along c": 2.24}, "birefringence_at_long_wavelengths": 0.038, "birefringence_at_589_nm": 0.041, "abbe_number": 40, "onset_of_direct_absorption_at_1_per_μm_eV": 5.78, "onset_above_band_gap_eV": 0.09, "onset_of_direct_absorption_at_10_per_μm_eV": 5.92, "direct_absorption_at_589_nm_per_μm": 0, "efficiency_of_an_ideal_solar_cell_0.5_μm_thick_by_direct_absorption_percent": 0.0}, "measured": ["Measured on ZrO2 (phase not stated): electronic permittivity 4.8 (refractive index squared).", "Measured on ZrO2 (phase not stated): electronic permittivity 4.8 (from refractive index squared).", "Measured on ZrO2 (phase not stated): refractive index 2.13.", "Measured on ZrO2 (phase not stated): refractive index 2.2 (at 633 nm).", "Measured on ZrO2 (cubic, Fm-3m): refractive index 2.18 (single crystal, at 589 nm, synthetic gem cubic zirconia).", "Measured on ZrO2 (phase not stated): refractive index 2.1585 (single crystal, at 589.3 nm).", "Measured on ZrO2 (cubic, Fm-3m): refractive index 2.18 (at 589 nm, cubic zirconia).", "Measured on ZrO2 (phase not stated): refractive index 2.19.", "Measured on ZrO2 (phase not stated): refractive index 2.2 (mean index).", "Measured on ZrO2 (phase not stated): size of the birefringence 0.07.", "Measured on ZrO2 (baddeleyite, P21/c): size of the birefringence 0.07 (greatest minus least index).", "Measured on ZrO2 (baddeleyite, P21/c): size of the birefringence 0.07 (single crystal, at 589 nm)."], "structure": {"origin_choice": 2, "cell": {"a": 5.132, "c": 5.094}, "sites": [["Zr", "2a", 0.25, 0.25, 0], ["Zr", "2d", 0.75, 0.25, 0.5], ["O", "8m", 0.0314, 0.9686, 0.2443]], "relaxed_in": "r²SCAN", "starting_structure": "a calculated one from the Alexandria database"}, "ground_state": {"method": "r²SCAN", "program": "dft", "energy_above_hull_meV_per_atom": 36, "magnetic_order": "none"}, "notes_on_the_results": {"notes": ["Every transition is moved up by 1.11 eV, which makes the least direct gap 5.78 eV, as in HSE06. The band gap in HSE06 is 5.69 eV, and without phonons nothing is absorbed between the two.", "The transition across r²SCAN's least direct gap, at Γ, is allowed: its Kane energy 2|p|²/m is 1.63 eV, as a mean over polarisations (0.94 across c and 3.0 along c). Several states lie at each end, and the Kane energy is summed over those at one end.", "Up to 13 eV, the mean ε₂, smoothed by 0.1 eV, has peaks of 5.6 at 7.5 eV and 11 at 9.7 eV.", "The onsets share the error of HSE06's gap. In our tests on crystals other than halides to which it gave 4 to 6 eV, HSE06 missed 14 measured band gaps by 0.4 eV on average, nearly always too narrow, and 28 edges of absorption by as much, either way.", "The remaining notes are on the crystal's structure and ground state.", "The crystal lies 36 meV per atom above another structure of this formula, a measured one (COD 2300296) in space group P2_1/c."]}, "run_times": {"this_property": ["HSE06 single point with band energies (12 atoms, 36 k-points, bands at 8 k-points): 8 s on 16 vCPUs (Intel Xeon).", "r²SCAN single point with independent-particle optics (12 atoms, 128 k-points, 100 bands, k·p interpolation between the k-points): 41 s on 4 vCPUs (Intel Xeon).", "r²SCAN single point with independent-particle optics (12 atoms, 128 k-points, 1 k-point for the optics, 42 empty bands): 10 s on 4 vCPUs (Intel Xeon).", "Together these used 5.5 vCPU-minutes."]}}